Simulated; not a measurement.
{"formula": "BaBi6O4(PO4)4", "space_group": "P-1", "property": "Seebeck coefficient against doping and temperature", "of": {"carriers": "electrons"}, "method": {"name": "Boltzmann equation at a constant relaxation time, on r²SCAN's bands with spin–orbit coupling", "program": "The DFT code and BoltzTraP2 26.3.1", "known_error": "In our only tests with gaps over 1 eV in r²SCAN, on three oxides and TiCoSb, whose gaps reach 2.2 eV, it fell short of all 14 measured coefficients, typically by a third. Our checks add no k-points between the lines that a note describes, so a value can occasionally be off by several times what they show, above all where many bands cross near an edge, as in a supercell."}, "notes": ["Each mass is that of one parabolic band with as many electrons and the same conductivity or Seebeck coefficient.", "While one sign of carrier conducts, the coefficient depends on how the relaxation time changes with energy, and not on its length. The second set of values has scattering in proportion to the density of states, which in doped crystals missed measurements by more, nearly always falling short, and sometimes had the wrong sign.", "The highest power factor is sought among the dopings of 10¹⁷ to 10²¹ per cm³ that give the coefficient the carriers' own sign, and leave the Fermi level within 0.5 eV of the gap.", "Doping only moves the Fermi level in the static crystal's bands, which is crude at 10²¹ per cm³. Phonon drag and polarons are left out, and whether the crystal can be so doped or so heated isn't calculated.", "The remaining notes are on the crystal's structure and ground state.", "With spin–orbit coupling a gap in r²SCAN is usually too narrow, so it needn't be nearer the real one than the gap without."], "caution": "Some of these results are doubtful; see the notes after them.", "structure": {"cell": {"a": 7.075, "b": 7.676, "c": 9.205, "alpha": 107.59, "beta": 92.55, "gamma": 111.82}, "sites": [["Ba", "1a", 0, 0, 0], ["Bi", "2i", 0.2011, 0.6923, 0.6705], ["Bi", "2i", 0.3268, 0.1181, 0.5082], ["Bi", "2i", 0.4378, 0.7902, 0.0833], ["P", "2i", 0.0441, 0.2714, 0.7541], ["P", "2i", 0.3533, 0.408, 0.2632], ["O", "2i", 0.041, 0.7796, 0.4182], ["O", "2i", 0.1332, 0.8209, 0.1644], ["O", "2i", 0.1386, 0.2836, 0.2879], ["O", "2i", 0.1507, 0.5006, 0.8328], ["O", "2i", 0.1985, 0.1718, 0.7582], ["O", "2i", 0.3304, 0.902, 0.8994], ["O", "2i", 0.3634, 0.3384, 0.0897], ["O", "2i", 0.3925, 0.6314, 0.3204], ["O", "2i", 0.4411, 0.9676, 0.6326], ["O", "2i", 0.4828, 0.6243, 0.6434]], "relaxed_in": "r²SCAN", "starting_structure": "a measured one from the Crystallography Open Database"}, "values": {"net_doping_per_cm3": [1e+18, 1e+19, 1e+20, 1e+21], "seebeck_coefficient_microvolt_per_K": {"300 K": [-691, -492, -294, -97], "600 K": [-734, -536, -337, -134], "900 K": [-754, -556, -357, -153]}, "seebeck_coefficient_with_scattering_by_density_of_states_microvolt_per_K": {"300 K": [-675, -476, -279, -87], "600 K": [-733, -534, -336, -140], "900 K": [-759, -561, -362, -162]}, "seebeck_coefficient_by_axis_microvolt_per_K": {"best conducting": {"300 K": [-688, -490, -291, -93], "600 K": [-727, -528, -329, -123], "900 K": [-743, -545, -346, -139]}, "second": {"300 K": [-697, -498, -300, -103], "600 K": [-749, -550, -352, -156], "900 K": [-780, -582, -383, -188]}, "third": {"300 K": [-724, -526, -330, -156], "600 K": [-804, -605, -407, -203], "900 K": [-812, -613, -414, -202]}}, "conductivity_over_relaxation_time_1e18_per_ohm_m_s": {"300 K": [0.0088, 0.088, 0.86, 7.1], "600 K": [0.0062, 0.062, 0.61, 5.2], "900 K": [0.0048, 0.048, 0.47, 4.1]}, "conductivity_over_relaxation_time_by_axis_1e18_per_ohm_m_s": {"best conducting": {"300 K": [0.022, 0.22, 2.1, 17], "600 K": [0.015, 0.15, 1.5, 12], "900 K": [0.011, 0.11, 1.1, 9.0]}, "second": {"300 K": [0.0039, 0.039, 0.39, 3.3], "600 K": [0.003, 0.03, 0.3, 2.7], "900 K": [0.0025, 0.025, 0.25, 2.3]}, "third": {"300 K": [0.00082, 0.0082, 0.081, 0.8], "600 K": [0.00092, 0.0092, 0.092, 0.93], "900 K": [0.00096, 0.0096, 0.095, 0.94]}}, "fermi_level_above_the_conduction_band_bottom_eV": {"300 K": [-0.16, -0.1, -0.04, 0.04], "600 K": [-0.36, -0.24, -0.12, 0.02], "900 K": [-0.58, -0.4, -0.22, -0.02]}, "conductivity_mass_in_electron_masses": {"300 K": [3.2, 3.2, 3.3, 4.0], "600 K": [4.5, 4.5, 4.6, 5.4], "900 K": [5.9, 5.9, 6.0, 6.9]}, "seebeck_mass_in_electron_masses": {"300 K": [4.6, 4.6, 4.5, 3.5], "600 K": [3.2, 3.2, 3.2, 2.6], "900 K": [2.5, 2.5, 2.5, 2.1]}, "highest_power_factor_over_relaxation_time_1e10_W_per_m_K2_s": {"300 K": 9.9, "600 K": 11, "900 K": 10}, "doping_at_that_power_factor_per_cm3": {"300 K": 3e+20, "600 K": 5e+20, "900 K": 6e+20}, "seebeck_coefficient_at_that_power_factor_microvolt_per_K": {"300 K": -188, "600 K": -196, "900 K": -198}, "gap_of_these_bands_eV": 3.56}, "ground_state": {"method": "r²SCAN", "program": "dft", "energy_above_hull_meV_per_atom": 0, "magnetic_order": "none"}, "notes_on_the_results": {"notes": ["The bands have a gap of 3.56 eV, against a gap of 4.09 eV without spin–orbit coupling.", "Within 0.3 eV of their bottom, the conduction bands have minima at Γ (one valley).", "The sums count the calculated bands' states within 1.2 eV of the band edges, with BoltzTraP2's limit on the Fermi function's argument (fd._FD_XMAX) set to 60. For the second set, our script finds the mean squared velocity at each energy in bins of 0.005 meV, on up to eight randomly shifted k-meshes.", "BoltzTraP2 interpolated the bands from 1,547 k-points that symmetry leaves distinct, and misses further points near the edges by about 1 meV. The crystal's lattice planes lie up to 8.6 Å apart, so each k-point near a band edge was put on a line of 16 across the zone, at right angles to those planes. As a check, the sums were repeated with lines of half as many, and with a Fourier series that is smoother from one line to the next, each time with other random shifts. That changes the given tables of Seebeck coefficients and conductivities by 1% or less, with a coefficient's size taken as at least 86 μV/K and at most 500.", "The values without an axis are for grains of all orientations side by side. In so low a symmetry the axes are the conductivity's principal ones, which are found anew at each doping and temperature. It can conduct under 5% as well along the third as it does at best, so the coefficient there is of little use.", "The remaining notes are on the crystal's structure and ground state.", "Without spin–orbit coupling, a wide gap in r²SCAN of an oxide of Bi is typically within about 10% of the measured edge of absorption."]}, "run_times": {"this_property": ["r²SCAN+SOC single point with band energies, 3 runs (31 atoms, 24 k-points): from 60 s (bands at 51 k-points) to 2.8 min (bands at 130 k-points) on 16 vCPUs (AMD EPYC), summing to 6.1 min.", "r²SCAN+SOC single point with band energies, 8 runs (31 atoms, 24 k-points): from 2.1 min to 4.0 min (both of those: bands at 161 k-points) on 16 vCPUs (Intel Xeon), summing to 21 min.", "BoltzTraP2, band interpolation and Boltzmann transport, 3 runs (31 atoms, 22 bands): from 20 s (775 irreducible k-points) to 35 s (1,547 irreducible k-points) on 4 vCPUs (Intel Xeon), summing to 78 s.", "BoltzTraP2, band interpolation and search for valleys (31 atoms, 22 bands, 271 irreducible k-points): 2 s on 4 vCPUs (Intel Xeon).", "Together these used 7.3 vCPU-hours."]}}